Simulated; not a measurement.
{"formula": "V2CrPt9", "space_group": "P4/mmm", "property": "magnetic moments under pressure", "method": {"name": "r²SCAN, from cells of slightly less and more volume with the shape and atoms relaxed, at 0 K", "program": "dft", "known_error": "In our tests of r²SCAN on three strongly magnetic metals, the net moment's fall with pressure was within 12% of the measured one in two of them, but three times too small in YFe₂, and in 29 crystals whose d ln m/d ln V was 1 or more, another meta-GGA found no magnetic order in half, and typically differed by a factor of two in the rest."}, "notes": ["The values leave out spin–orbit coupling.", "The remaining notes are on the crystal's structure and ground state.", "r²SCAN can give a metal moments that are too large, or that the real one lacks, and can choose the wrong order."], "caution": "The crystal's structure or ground state is in some doubt; see the notes after the results.", "values": {"log_moment_slope_with_log_volume": 1.27, "hydrostatic_bulk_modulus_GPa": 249}, "structure": {"cell": {"a": 3.891, "c": 11.72}, "sites": [["V", "2g", 0, 0, 0.3296], ["Cr", "1a", 0, 0, 0], ["Pt", "1c", 0.5, 0.5, 0], ["Pt", "2e", 0, 0.5, 0.5], ["Pt", "2h", 0.5, 0.5, 0.3349], ["Pt", "4i", 0, 0.5, 0.1699]], "relaxed_in": "r²SCAN", "starting_structure": "a calculated one from the Alexandria database"}, "ground_state": {"method": "r²SCAN", "program": "dft", "energy_above_hull_meV_per_atom": 0, "magnetic_order": "ferromagnetic", "kind_of_order_is_decided_in_this_method": false}, "notes_on_the_results": {"notes": ["With 2% less and more volume (steps of 0.02 in ln V), and the shape and atoms relaxed, in the same magnetic order, the pressure changes by +5.25 and −4.72 GPa, which is a bulk modulus of 249 GPa. Each 1% of volume changes a by 0.33% and c by 0.33%.", "The integral of the spin density's size, which is 0.67 μB per atom, changes by −2.45% when squeezed and by +2.63% when stretched, so d ln m/d ln V is 1.27. The net moment changes by +0.005 and −0.006 μB per formula unit.", "The remaining notes are on the crystal's structure and ground state.", "The magnetic order is undecided, since the lowest states are too close to rank with confidence."]}, "run_times": {"this_property": ["r²SCAN relaxation in a fixed cell, 5 runs (12 atoms, 486 k-points, spin-polarised): from 11 s (1 step) to 38 s (3 steps) on 16 vCPUs, summing to 1.9 min."]}}